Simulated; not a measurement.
{"formula": "Sr3In", "space_group": "P4/mmm", "property": "electric field gradients and quadrupole couplings", "method": {"name": "r²SCAN", "program": "dft", "known_error": "In our tests on 74 crystals, none a known magnet or with a U, 83 quadrupole couplings lay typically 10% from the measured ones, but small ones can be far off, and in four salts with nearly degenerate d orbitals Fe's Mössbauer splittings were mostly 1.6 to 3 times too large."}, "notes": ["The gradients are for atoms at rest. Vzz is the tensor's principal value of largest size. A coupling is the size of eQVzz/h, for the isotope's tabulated quadrupole moment Q (Stone, IAEA, INDC(NDS)-0833, 2021). A site's number counts its element's sites in the structure's order.", "Spin–orbit coupling is left out, which can move the gradients at and beside In. In our tests it moved some heavy elements' by next to nothing, and Bi's in Bi₂Se₃ by over half.", "The gradients are those of the magnetic state, whose order, uneven filling of the orbitals or slight distortion can give a site a gradient or an asymmetry that the structure's symmetry forbids. Where it makes a site's atoms differ, the largest is given. An NQR line leaves out the hyperfine field of that order, which would split it."], "caution": "Some of these results are doubtful; see the notes after them.", "structure": {"cell": {"a": 4.139, "c": 10.466}, "sites": [["Sr", "1a", 0, 0, 0], ["Sr", "2h", 0.5, 0.5, 0.3149], ["In", "1b", 0, 0, 0.5]], "relaxed_in": "r²SCAN", "starting_structure": "a calculated one from the Alexandria database"}, "values": {"sites": {"Sr1": {"Vzz_1e21_V_per_m2": 0.27, "asymmetry": 0.0, "isotope": "87Sr", "quadrupole_coupling_size_MHz": 1.98, "highest_NQR_line_MHz": 0.33}, "Sr2": {"Vzz_1e21_V_per_m2": 0.47, "asymmetry": 0.0, "isotope": "87Sr", "quadrupole_coupling_size_MHz": 3.49, "highest_NQR_line_MHz": 0.581}, "In": {"Vzz_1e21_V_per_m2": -3.95, "asymmetry": 0.0, "Vzz_axis": "along c", "isotope": "115In", "quadrupole_coupling_size_MHz": 73.7, "highest_NQR_line_MHz": 12.3}}}, "ground_state": {"method": "r²SCAN", "program": "dft", "energy_above_hull_meV_per_atom": 65, "magnetic_order": "ferromagnetic", "kind_of_order_is_decided_in_this_method": false}, "notes_on_the_results": {"notes": ["By Löwdin's projections, In's p orbital along the axis of Vzz holds 0.90 electrons, and the two across it 0.71 each on average. These counts move charge from anions to cations, so they compare only between sites with like neighbours, and to about 0.03 electron. In our tests an imbalance of under 0.2 electron followed the gradient poorly.", "At Sr1 and Sr2, a coarser mesh of k-points may change the gradient by up to a quarter, or by 0.04 × 10²¹ V/m² where it is small.", "The remaining notes are on the crystal's structure and ground state.", "The magnetic order is undecided, since the lowest states are too close to rank with confidence. DFT often gives a metal weak moments that the real one lacks, so this one's may not be real."]}, "run_times": {"this_property": ["r²SCAN single point with electric field gradients, 2 runs (4 atoms, spin-polarised): 44 s (2,250 k-points) and 73 s (5,600 k-points) on 16 vCPUs (AMD EPYC).", "r²SCAN single point, 2 runs (4 atoms, 1,152 k-points, spin-polarised): 80 s to 1.9 min each on 4 vCPUs (AMD EPYC).", "Together these used 44 vCPU-minutes."]}}